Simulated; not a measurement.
{"formula": "TaCo2", "space_group": "Fd-3m", "property": "a calculation that gave no result", "of": "relaxed structure and ground state", "method": {"name": "r²SCAN", "program": "ABINIT 10.8.3", "in_general": "The crystal is relaxed with density functional theory in ABINIT, a plane-wave PAW code, using r²SCAN, a meta-GGA functional, with spin. DFT starts from a learned potential's guess (PET-MAD or PET-OMat) where that lies near the starting structure, and from the starting structure too where the guess goes far. A few collinear magnetic orders are tried wherever a moment survives, and the relaxation keeps the starting symmetry unless such an order lowers it. All this is at 0 K, for perfectly ordered crystals, without zero-point energy, spin–orbit coupling, a Hubbard U or long-range dispersion forces. ABINIT's PAW files are the JTH set, which was made with PBE."}, "notes": ["Its times may leave out other runs that it had begun."], "structure": {"relaxed_in": null, "starting_structure": "a measured one from the Crystallography Open Database", "before_relaxation": {"space_group": "Fd-3m", "origin_choice": 2, "cell": {"a": 6.71}, "sites": [["Ta", "8a", 0.125, 0.125, 0.125], ["Co", "16d", 0.5, 0.5, 0.5]]}}, "notes_on_the_results": {"notes": ["The electrons did not reach self-consistency."]}, "run_times": {"this_calculation": ["ABINIT, r²SCAN single point, 15 runs: from 76 s (6 atoms, 7×7×7 k-mesh, light settings) to 4.5 h (12 atoms, 432 k-points, spin-polarised) on 16 vCPUs, summing to 12 h.", "The learned potential PET-OMat, finite-difference Hessian to precondition DFT's relaxation, 3 runs: from 8 s to 10 s (both of those: 6 atoms) on 4 vCPUs, summing to 26 s.", "ABINIT, r²SCAN relaxation, 2 runs (spin-polarised): 4.6 min (6 atoms, 7×7×7 k-mesh, 2 steps) and 5.4 h (12 atoms, 196 k-points, 6 steps) on 16 vCPUs.", "ABINIT, r²SCAN single point, unfinished (12 atoms, 256 k-points, spin-polarised, light settings): 8.0 h on 16 vCPUs (AMD EPYC).", "ABINIT, r²SCAN relaxation, with its SCF unconverged, 2 runs (6 atoms, 7×7×7 k-mesh, spin-polarised): 77 to 78 min each on 16 vCPUs (AMD EPYC).", "ABINIT, check of an input that wasn't run, unfinished, 2 runs: 2 s each on 16 vCPUs (AMD EPYC).", "ABINIT, r²SCAN single point with band energies, with its SCF unconverged, 2 runs (12 atoms, 432 k-points, spin-polarised): 7.1 to 7.4 h each on 16 vCPUs (AMD EPYC).", "Together these used 681 vCPU-hours."]}}